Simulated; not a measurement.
{"material": "amorphous Ti₅₁Hf₂₆Nb₁₈Al₅", "family": "amorphous metals", "design": {"base": "Ti", "second": "Nb", "second_percent": 18, "third": "Al", "third_percent": 5, "fourth": "Hf", "fourth_percent": 26}, "nominal_atomic_percent": {"Al": 5.0, "Hf": 26.0, "Nb": 18.0, "Ti": 51.0}, "method": "One cell of this glass, which learned potentials quenched from the melt and DFT then relaxed. One cell's values scatter about the glass's. So fast a quench leaves more disorder than a real glass has, and the composition may really crystallise or unmix. VASP then calculated the cells in r²SCAN at one k-point, without spin. A cell counts as relaxed if no force is over 0.15 eV/Å. For the moduli, our DFT code relaxed the atoms of this cell further, to a tolerance of 0.01 eV/Å, in r²SCAN at one k-point, at VASP's volume and with spin treated as in VASP. Atoms moved by up to 0.71 Å, so the moduli are of a slightly different structure from the other values'. Our DFT code then relaxed the atoms again under each of six strains, at ±1%. A cell gives no moduli if an atom then moves by over 0.15 Å. One k-point is coarse for a metal, so a finer mesh could move the moduli either way. The moduli are Voigt's averages, an upper bound. Neighbours are counted within the mean of their solid-angle shells, and their means are over the atoms. The mean bond length averages each kind of bond's median. The formation energy is from the elements' crystals and molecules, whose runs had their own cutoff and k-meshes, with no correction.", "check_against_measurements": {"summary": "Against measurements on amorphous metals, this method's mean error, and its root-mean-square error in a change, were: density 3% high and 9% (31 cases); Young's modulus 9% low and 17% (58 cases, and 2 with no value). Over amorphous materials of all sorts, they were 1% high and 2% for 50 bond lengths, and 1% high and 13% for 53 coordination numbers. No formation energy or thermal conductivity was compared. Magnetisations were compared almost only for alloys rich in Fe, Co and Ni. The spins start parallel, so a dilute alloy can keep a moment here and really be no ferromagnet, as Co₄₅Y₅₅ did, with 0.12 T. Moduli for which DFT relaxed the atoms under strain, as here, weren't compared with measurements. In those that were, a learned potential proposed how the atoms shift, which relaxes them less fully, and so gives stiffer values. So this record's method is probably further below measured moduli, on average, than that comparison shows.", "properties": {"density": {"bar": "missed, with an error in a change of 9%, against a bar of 5.5% and 80% for predicting no change", "least_change_taken_as_resolved": "10%"}, "Young's modulus": {"bar": "unchecked", "least_change_taken_as_resolved": "22%"}}}, "atoms_in_the_cell": {"Al": 5, "Hf": 25, "Nb": 17, "Ti": 49}, "density_g_per_cm3": 7.887, "youngs_modulus_gpa": 90.871, "mean_coordination": 12.25, "mean_bond_length_angstrom": 2.974, "formation_energy_ev_per_atom": 0.096, "bulk_modulus_gpa": 115.333, "shear_modulus_gpa": 33.196, "failures": [], "structure_from_the_learned_potential": {"cubic_cell_side_angstrom": 12.16, "positions_angstrom": {"Al": [[5.98, 4.936, 1.527], [8.238, 0.78, 3.123], [7.739, 1.492, 5.775], [8.495, 0.93, 9.693], [8.977, 7.571, 10.02]], "Hf": [[1.696, 9.108, 5.533], [1.688, 7.226, 10.534], [9.106, 0.61, 0.239], [8.486, 4.746, 9.16], [8.956, 8.165, 3.666], [4.654, 4.579, 6.109], [6.94, 8.053, 5.995], [6.743, 6.107, 11.32], [2.306, 5.181, 8.565], [2.651, 0.212, 5.864], [11.066, 9.242, 8.885], [9.673, 2.506, 7.615], [7.912, 10.782, 5.196], [2.659, 9.263, 8.36], [5.356, 0.068, 3.977], [6.301, 3.054, 3.778], [6.455, 5.994, 4.05], [1.433, 2.82, 1.596], [6.164, 0.648, 1.036], [5.229, 4.473, 9.175], [11.506, 4.652, 6.56], [6.93, 2.957, 11.275], [4.152, 7.403, 1.178], [2.127, 6.114, 5.582], [4.312, 2.768, 1.14]], "Nb": [[10.293, 0.479, 5.13], [1.815, 9.06, 0.634], [9.256, 8.348, 0.646], [1.664, 5.725, 1.008], [0.125, 1.281, 11.722], [0.111, 1.436, 6.979], [1.841, 0.545, 9.426], [2.904, 10.151, 3.237], [8.954, 10.438, 10.477], [9.611, 6.983, 7.204], [11.136, 0.29, 9.693], [0.364, 11.362, 4.401], [9.553, 5.491, 11.906], [1.73, 7.369, 3.083], [11.016, 10.634, 0.184], [11.867, 9.127, 2.737], [6.729, 6.812, 8.444]], "Ti": [[0.544, 1.998, 4.32], [10.498, 9.571, 5.884], [0.195, 3.06, 9.067], [1.903, 3.397, 6.12], [11.249, 5.825, 9.374], [4.159, 7.793, 4.273], [5.554, 9.419, 8.732], [7.521, 4.39, 6.454], [3.105, 2.414, 8.145], [10.043, 10.816, 2.944], [4.679, 1.63, 10.27], [4.79, 10.107, 6.066], [6.378, 11.624, 10.547], [5.098, 1.685, 6.345], [6.054, 9.471, 3.537], [2.977, 0.301, 12.106], [7.676, 10.421, 1.525], [0.257, 4.717, 3.715], [10.825, 3.795, 1.498], [3.533, 5.102, 3.064], [3.915, 10.208, 10.788], [0.127, 4.745, 11.464], [4.182, 11.77, 8.37], [8.657, 5.57, 2.243], [8.212, 3.051, 1.533], [0.819, 11.526, 1.608], [11.458, 7.871, 11.577], [3.833, 5.079, 11.607], [2.794, 0.607, 2.772], [9.658, 3.042, 4.237], [6.811, 11.84, 7.709], [4.468, 7.447, 10.252], [6.891, 7.697, 1.675], [9.453, 5.55, 4.782], [3.485, 2.577, 4.138], [0.441, 11.049, 7.354], [9.727, 11.656, 7.62], [10.988, 1.255, 2.411], [11.621, 7.128, 4.923], [1.04, 10.47, 10.634], [6.664, 9.037, 11.364], [2.326, 2.965, 10.85], [11.223, 6.602, 1.96], [8.293, 9.404, 8.019], [4.676, 10.304, 1.241], [10.115, 2.953, 10.921], [0.458, 7.287, 7.616], [6.731, 2.345, 8.316], [4.325, 7.252, 7.231]]}}, "structure_relaxed_by_dft": {"cubic_cell_side_angstrom": 12.152, "positions_angstrom": {"Al": [[6.034, 4.949, 1.553], [8.233, 0.773, 3.098], [7.719, 1.465, 5.75], [8.416, 1.031, 9.724], [8.982, 7.535, 9.962]], "Hf": [[1.706, 9.101, 5.638], [1.849, 7.021, 10.626], [9.21, 0.588, 0.261], [8.417, 4.691, 9.163], [8.944, 8.135, 3.647], [4.721, 4.588, 6.252], [6.887, 8.109, 6.055], [6.821, 6.099, 11.323], [2.382, 5.088, 8.527], [2.585, 0.222, 5.876], [11.065, 9.187, 8.756], [9.631, 2.494, 7.61], [7.891, 10.769, 5.177], [2.392, 9.258, 8.573], [5.416, 0.047, 3.821], [6.266, 3.08, 3.814], [6.501, 6.027, 4.084], [1.468, 2.704, 1.547], [6.265, 0.635, 0.901], [5.177, 4.52, 9.379], [11.445, 4.589, 6.517], [6.887, 2.991, 11.287], [4.104, 7.539, 1.257], [2.221, 6.101, 5.496], [4.383, 2.742, 1.177]], "Nb": [[10.268, 0.44, 5.094], [1.766, 9.031, 0.572], [9.185, 8.232, 0.594], [1.601, 5.597, 1.222], [0.069, 1.346, 11.698], [0.053, 1.42, 7.021], [1.834, 0.54, 9.485], [2.946, 10.203, 3.192], [8.972, 10.477, 10.45], [9.532, 6.902, 7.137], [11.077, 0.286, 9.676], [0.439, 11.488, 4.347], [9.61, 5.427, 11.86], [1.812, 7.497, 3.061], [10.925, 10.351, 0.313], [11.992, 9.231, 2.998], [6.662, 6.773, 8.405]], "Ti": [[0.556, 2.055, 4.325], [10.492, 9.571, 5.823], [0.243, 3.035, 9.016], [1.892, 3.426, 6.206], [11.146, 5.698, 9.376], [4.192, 7.904, 4.306], [5.517, 9.409, 8.645], [7.626, 4.392, 6.39], [3.062, 2.31, 8.07], [9.944, 10.774, 3.044], [4.668, 1.611, 10.182], [4.745, 10.158, 5.98], [6.302, 11.572, 10.469], [5.006, 1.569, 6.204], [6.163, 9.463, 3.509], [3.039, 0.345, 12.141], [7.708, 10.435, 1.431], [0.238, 4.761, 3.687], [10.833, 3.772, 1.576], [3.658, 5.161, 2.989], [3.814, 10.234, 10.767], [0.194, 4.734, 11.477], [4.078, 11.7, 8.301], [8.689, 5.624, 2.164], [8.227, 3.035, 1.512], [0.853, 11.523, 1.439], [11.513, 7.794, 11.387], [3.847, 5.143, 11.853], [2.849, 0.668, 2.813], [9.607, 3.006, 4.218], [6.753, 11.807, 7.676], [4.536, 7.494, 10.413], [6.835, 7.688, 1.596], [9.586, 5.543, 4.657], [3.384, 2.792, 4.179], [0.388, 11.114, 7.332], [9.644, 11.661, 7.613], [11.006, 1.181, 2.443], [11.653, 7.151, 5.011], [0.841, 10.489, 10.695], [6.707, 9.026, 11.26], [2.392, 2.991, 10.852], [11.257, 6.753, 1.917], [8.285, 9.42, 8.024], [4.772, 10.317, 1.16], [10.162, 2.995, 10.945], [0.535, 7.106, 7.63], [6.628, 2.384, 8.189], [4.122, 7.305, 7.374]]}}, "run_times": ["tight r²SCAN relaxation in our DFT code, 6 runs (96 to 104 atoms): 48 to 117 s each on 16 vCPUs (AMD EPYC, Intel Xeon).", "r²SCAN relaxations in our DFT code at a strain of each sign, 18 runs (96 to 104 atoms): 85 to 403 s each on 16 vCPUs (AMD EPYC, Intel Xeon)."]}